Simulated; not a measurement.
{"formula": "PSe", "space_group": "P2_1/c", "property": "band gap under pressure", "method": {"name": "r²SCAN+rVV10, from cells of slightly less and more volume with the shape and atoms relaxed, at 0 K", "program": "dft", "known_error": "In our tests of r²SCAN on nine mostly stiff crystals without moments, the gap's dE/d ln V was on average 1.0 eV from the measured one and its dE/dP 7 meV per GPa, though a soft crystal's error per GPa can be many times that."}, "notes": ["Its molecules, chains or layers are only weakly bound to one another, so the modulus, and any slope per GPa, is rough.", "The remaining notes are on the crystal's structure and ground state.", "The gap in r²SCAN+rVV10 is typically 20 to 30% too narrow, by our tests."], "caution": "The crystal's structure or ground state is in some doubt; see the notes after the results.", "values": {"gap_slope_with_pressure_meV_per_GPa": -161, "gap_slope_with_log_volume_eV": 1.94, "least_direct_gap_slope_with_log_volume_eV": 1.85, "hydrostatic_bulk_modulus_GPa": 12.0}, "structure": {"cell": {"a": 11.145, "b": 7.328, "c": 11.443, "beta": 115.52}, "sites": [["P", "4e", 0.17, 0.1941, 0.2413], ["P", "4e", 0.1747, 0.6295, 0.3061], ["P", "4e", 0.2648, 0.0062, 0.1565], ["P", "4e", 0.3271, 0.6922, 0.9467], ["Se", "4e", 0.1059, 0.7141, 0.6149], ["Se", "4e", 0.1945, 0.0521, 0.428], ["Se", "4e", 0.3274, 0.0801, 0.8069], ["Se", "4e", 0.4393, 0.6078, 0.8308]], "relaxed_in": "r²SCAN+rVV10", "starting_structure": "a calculated one from the Materials Project"}, "ground_state": {"method": "r²SCAN+rVV10", "program": "dft", "energy_above_hull_meV_per_atom": 0, "band_gap_eV": 2.3, "magnetic_order": "none"}, "notes_on_the_results": {"notes": ["With 2% less and more volume (steps of 0.02 in ln V), and the shape and atoms relaxed, the pressure changes by +0.26 and −0.22 GPa, which is a bulk modulus of 12.0 GPa. Each 1% of volume changes a by 0.46%, b by 0.08% and c by 0.49%, and the angles too.", "The r²SCAN+rVV10 gap changes by −41 meV when squeezed and by +36 meV when stretched, so dE/d ln V is 1.94 eV and dE/dP is −161.5 meV per GPa.", "The least direct gap changes by −38 meV when squeezed and by +36 meV when stretched, so its dE/d ln V is 1.85 eV and its dE/dP is −154.1 meV per GPa.", "The remaining notes are on the crystal's structure and ground state.", "Learned potentials relaxed some other structures of this formula and put them higher, and DFT didn't calculate them, so one may still be lower."]}, "run_times": {"this_property": ["r²SCAN+rVV10 relaxation in a fixed cell, 7 runs (32 atoms, 48 k-points): from 21 s (1 step) to 90 s (7 steps) on 16 vCPUs (AMD EPYC), summing to 7.4 min.", "r²SCAN+rVV10 single point with band energies, 3 runs (32 atoms, 12 k-points): from 26 s (bands at 35 k-points) to 31 s (bands at 36 k-points) on 16 vCPUs (AMD EPYC), summing to 84 s.", "Together these used 2.3 vCPU-hours."]}}